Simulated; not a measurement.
{"title": "Si₃H₈(g) → Si₃H₇* + H*, at an adatom and the nearest rest atom (bare Si and bare Si) on Si(111)-2×2 with adatoms", "sort": "dissociative adsorption", "process": "epitaxy on Si from the vapour, or its doping, pretreatment or contamination", "equation": "Si₃H₈(g) → Si₃H₇* + H*", "surface": "Si(111)-2×2 with adatoms: one adatom over a second-layer atom (the T4 site) and one rest atom in each 2×2 unit, as a model of the clean face's larger reconstruction. It is clean. The site is an adatom and the nearest rest atom (Si and Si), which are bare. In the equation, * marks a group on the surface.", "molecules": ["trisilane"], "series": [{"series": "dissociative adsorption, as the reaction changes (crystal: Si; face: (111)-2×2 with adatoms; cover of the other sites: none; at an adatom and the nearest rest atom (bare Si and bare Si))", "what_changes": "the reaction", "here": "Si₃H₈(g) → Si₃H₇* + H*"}, {"series": "dissociative adsorption, as the face changes (reaction: Si₃H₈(g) → Si₃H₇* + H*; crystal: Si; cover of the other sites: none)", "what_changes": "the face", "here": "(111)-2×2 with adatoms, at an adatom and the nearest rest atom (bare Si and bare Si)"}, {"series": "dissociative adsorption, as the crystal changes (reaction: Si₃H₈(g) → Si₃H₇* + H*; face: (111)-2×2 with adatoms; cover of the other sites: none; site: an adatom and the nearest rest atom)", "what_changes": "the crystal", "here": "Si, at an adatom and the nearest rest atom (bare Si and bare Si)"}], "method": {"slab": "The slab has 8 atomic layers, and was built at the bulk's r²SCAN+rVV10 lattice constants. Its lowest two layers are held, as is the underside's ending of H. The top's reconstruction and cover were chosen, and weren't tested against others. For this record DFT relaxed all but the 36 held atoms of the slab's 111 (Si₉₉H₁₂), in a periodic cell of 13.31 by 13.31 Å at 60° (1.54 nm²) that is 32.5 Å high.", "dft": "Plane-wave PAW DFT in our DFT code, with a cutoff of 510 eV (around which the plane waves fade out), a 2×2 mesh of k-points shifted from Γ by 0.5 and 0.5 of a step, Gaussian smearing of 0.02 eV and a dipole correction. Each gas is one molecule in a box, at the same cutoff. Structures were converged on r²SCAN+rVV10's own forces, to 0.03 eV/Å unless a doubt says otherwise, by our optimiser, in which a learned potential only chooses the next point. Each energy is then a single point with a search for lower electronic states, magnetic ones included. The values in HSE06-D3(BJ), rev-vdW-DF2 and RPBE are such single points on r²SCAN+rVV10's structures, and not those methods' own minima or saddles. RPBE has no dispersion term, so can put a state that dispersion binds, as it does a large adsorbed molecule, far too high.", "search": "Paths were searched with the potential PET-MAD (PET-MAD-S 1.6, learned from r²SCAN without spin), with D3(BJ) added. From 4 choices of reacting atoms it relaxed 141 poses with the bonds half made, tried to climb from 23 of them to saddles, and drove the bonds from 10 other starts, and found 18 paths, repeats included. The choices were of these sorts: Si₃H₇ goes to the Si adatom and H to the Si rest atom; Si₃H₇ goes to the Si rest atom and H to the Si adatom. 6 of the lowest paths were then tried in DFT. The record gives one that runs downhill from the gas if there is one, and otherwise the lowest, preferring those without side reactions. Each saddle has a negative curvature in DFT, and was followed down on both sides. A lower path, or another reaction altogether, may exist. Any barrier between the gas and the path's start wasn't searched for in DFT.", "zero_point_terms": "They are harmonic, from the vibrations of 20 atoms at and around the reacting bonds, with all the others held. Each is for r²SCAN+rVV10's own states, and needn't suit a method whose value is between others.", "warnings": "The optimiser's points go through the program's interface for dynamics, which can warn of a trajectory's energy whenever the search jumps to an unrelated structure. A real change of electronic state at a given structure shows against its single point, and is then listed as a doubt."}, "known_errors": ["This sort of step missed our check against measurements. Against 3 measured activation energies of hydrides' and HCl's sticking on Si(001) and Ge(001), with zero-point terms added and the lowest of our mechanisms for each, r²SCAN+rVV10 was off by 0.33 eV on average (98% of their mean size), and too low in each. On the same structures the error was 0.26 eV (77%) in HSE06-D3(BJ), 0.21 eV (62%) in rev-vdW-DF2, 0.19 eV (57%) in RPBE. An apparent activation energy of sticking is only a rough measure of the saddle's energy from the gas.", "In 94 random steps of this kind, a second search with two to four times the tries found a path more than 0.1 eV lower, or one with no barrier, in 6, where barriers averaged 1.0 eV. Six slower ones hadn't ended, and neither search can find a mechanism that wasn't among its routes.", "On our structures, mostly of non-metals, VASP's single points repeated 133 of r²SCAN+rVV10's barriers to 0.008 eV on average (1% of their mean size), and 159 reaction energies to 0.012 eV (1%). A finer k-mesh moved such values by under 0.01 eV on average (under 1%), and by 0.17 eV at most.", "Energies are electronic ones, extrapolated to no smearing, with no zero-point, thermal or entropy terms and no spin–orbit coupling. They hold for this slab and coverage, and the slab's size wasn't varied for this case."], "doubts": ["Some of these results are doubtful; see the notes after them."], "reacting_bonds": {"site_and_mechanism": "Si₃H₇ goes to the Si rest atom and H to the Si adatom", "bonds_to_form": ["Si113–Si3", "H114–Si110"], "bonds_to_break": ["Si113–H114"]}, "outcome": "One saddle was found on the path.", "values": [{"quantity": "barrier", "definition": "The energy of the saddle less that of the path's start.", "eV": null}, {"quantity": "saddle's energy from the gas", "definition": "The energy of the saddle less that of the reactants apart. It's negative where the saddle lies below the gas's level.", "eV": null}, {"quantity": "reverse barrier", "definition": "The energy of the saddle less that of the path's end.", "eV": null}, {"quantity": "largest rise", "definition": "Each method's own largest rise from one state to a later one, between the reactants and the products, among the states that it calculated. In r²SCAN+rVV10 it's from the path's start to the saddle.", "eV": null}, {"quantity": "adsorption energy", "definition": "The energy of the path's start less that of the reactants apart. It's negative where the gas binds, before it reacts. Only places near the reacting sites were searched.", "eV": {"r²SCAN+rVV10": -0.48, "HSE06-D3(BJ)": -0.75, "rev-vdW-DF2": -0.51, "RPBE": 0.25}, "agreement": "The slab's 3 methods with dispersion agree on the sign, and span 0.27 eV, or 56% of r²SCAN+rVV10's value. RPBE, without dispersion, has the opposite sign to r²SCAN+rVV10.", "zero_point_term_to_add_eV": {"r²SCAN+rVV10": 0.02}}, {"quantity": "reaction energy", "definition": "The energy of the path's end less that of the reactants apart. It's negative where the step releases energy. The product is the minimum in which this path ends, and may not be the lowest.", "eV": {"r²SCAN+rVV10": -2.23, "HSE06-D3(BJ)": -2.62, "rev-vdW-DF2": -2.05, "RPBE": -1.18}, "agreement": "The slab's 3 methods with dispersion agree on the sign, and span 0.57 eV, or 26% of r²SCAN+rVV10's value. RPBE, without dispersion, has the same sign as r²SCAN+rVV10.", "zero_point_term_to_add_eV": {"r²SCAN+rVV10": 0.04}}], "notes": ["No rate is given, since the barrier or the vibrations that were calculated don't support one.", "HSE06-D3(BJ)'s values are less sure, since the program warned of the saddle (dispersion reference change)."], "states": {"about": "All of these are r²SCAN+rVV10's, unless a key names another method. An atom's number is its place in the cell, and a bonded neighbour is any atom within about 1.3 times the sum of the covalent radii, which at a saddle can be a mere contact. Energies count from the surface before the step, with any arriving gas far away. An imaginary wavenumber is from DFT's curvature along a direction that the optimiser's model gave, so its size is a lower limit. Stiff vibrations are the harmonic ones above 1300 cm⁻¹, of the atoms around the reacting bonds alone. Bader's charges are left out where their basins were doubtful, and on a slab with covalent bonds between like atoms, where their signs can mislead. Löwdin's are on another scale, and are too positive by the electrons that their orbitals miss, as their mean shows. A slab's gap and edges are those of the whole thin slab at its k-points, surface states and underside included, so they aren't the material's own. Those points omit Γ, so they can overstate even the slab's gap, and serve only to compare states. Where a molecule has no bound empty level, its LUMO is a state of its box. The dipole is the whole cell's, and is positive where its positive end is on top.", "in_order": [{"state": "the surface before the step", "is": "a minimum", "bonded_neighbours_Å": {"Si3": "Si15 2.36, Si17 2.36, Si14 2.36", "Si110": "Si16 2.40, Si2 2.47, Si4 2.47, Si6 2.47"}, "loewdin_charges_e": {"Si3": -0.18, "Si110": 0.15, "mean of all atoms": 0.04}, "gap_eV": {"r²SCAN+rVV10": 0.8, "HSE06-D3(BJ)": 1.12}, "band_edges_from_the_vacuum_eV": {"r²SCAN+rVV10": {"highest_filled": -5.12, "lowest_empty": -4.32}, "HSE06-D3(BJ)": {"highest_filled": -5.25, "lowest_empty": -4.13}}, "dipole_e_Å": -0.23}, {"state": "the arriving gas", "is": "a molecule of Si₃H₈", "lengths_Å": {"Si113–H114": 1.48}, "stiff_vibrations_per_cm": [2191, 2198, 2209, 2213, 2217, 2218, 2220, 2222], "bonded_neighbours_Å": {"Si113": "H114 1.48, H116 1.49, H115 1.49, Si112 2.34", "H114": "Si113 1.48"}, "loewdin_charges_e": {"Si113": 0.4, "H114": -0.06, "mean of all atoms": 0.05}, "homo_lumo_gap_eV": {"r²SCAN+rVV10": 6.35, "HSE06-D3(BJ)": 6.88}}, {"state": "the path's start", "is": "a minimum", "energy_eV": -0.48, "lengths_Å": {"Si113–Si3": 3.57, "H114–Si110": 3.16, "Si113–H114": 1.49}, "stiff_vibrations_per_cm": [2161, 2178, 2181, 2187, 2196, 2198, 2204, 2205], "bonded_neighbours_Å": {"Si3": "Si15 2.35, Si14 2.35, Si17 2.35", "Si110": "Si16 2.40, Si2 2.46, Si4 2.47, Si6 2.47", "Si113": "H116 1.49, H114 1.49, H115 1.49, Si112 2.34", "H114": "Si113 1.49"}, "loewdin_charges_e": {"Si3": -0.19, "Si110": 0.15, "Si113": 0.39, "H114": -0.09, "mean of all atoms": 0.04}, "gap_eV": {"r²SCAN+rVV10": 0.75, "HSE06-D3(BJ)": 1.08}, "dipole_e_Å": -0.3}, {"state": "the saddle", "is": "a saddle", "energy_eV": 0.17, "lengths_Å": {"Si113–Si3": 2.68, "H114–Si110": 1.81, "Si113–H114": 1.7}, "angles_deg": {"H114–Si113–Si3": 80, "Si113–H114–Si110": 165}, "imaginary_wavenumber_per_cm": 338, "stiff_vibrations_per_cm": [2036, 2083, 2179, 2180, 2188, 2202, 2211], "bonded_neighbours_Å": {"Si3": "Si17 2.34, Si14 2.34, Si15 2.37, Si113 2.68", "Si110": "H114 1.81, Si2 2.41, Si6 2.42, Si16 2.56, Si4 2.91", "Si113": "H116 1.50, H115 1.51, H114 1.70, Si112 2.34, Si3 2.68", "H114": "Si113 1.70, Si110 1.81"}, "loewdin_charges_e": {"Si3": -0.06, "Si110": 0.17, "Si113": 0.35, "H114": -0.12, "mean of all atoms": 0.04}, "gap_eV": {"r²SCAN+rVV10": 0.63, "HSE06-D3(BJ)": 0.92}, "dipole_e_Å": -0.29}, {"state": "the path's end", "is": "a minimum", "energy_eV": -2.23, "lengths_Å": {"Si113–Si3": 2.35, "H114–Si110": 1.5, "Si113–H114": 4.38}, "stiff_vibrations_per_cm": [2119, 2161, 2164, 2174, 2178, 2190, 2209, 2218], "bonded_neighbours_Å": {"Si3": "Si15 2.33, Si14 2.34, Si17 2.34, Si113 2.35", "Si110": "H114 1.50, Si6 2.45, Si2 2.45, Si4 2.45, Si16 2.68", "Si113": "H116 1.49, H115 1.49, Si112 2.35, Si3 2.35", "H114": "Si110 1.50"}, "loewdin_charges_e": {"Si3": 0.03, "Si110": 0.24, "Si113": 0.25, "H114": -0.05, "mean of all atoms": 0.04}, "gap_eV": {"r²SCAN+rVV10": 0.73, "HSE06-D3(BJ)": 1.03}, "dipole_e_Å": -0.07}]}, "structures": {"about": "Positions in Å of the reacting groups and the atoms that hold them, with the vacuum along +z. The slab is periodic in its plane, so two bonded atoms may be printed a cell apart. The minima and saddles are r²SCAN+rVV10's.", "the path's start": "Si2 8.93 0.10 17.58; Si3 5.53 1.92 18.13; Si4 12.10 1.92 17.57; Si6 8.93 3.75 17.58; Si14 6.58 0.12 17.06; Si15 3.46 1.92 17.03; Si16 9.98 1.93 16.45; Si17 6.58 3.73 17.06; Si110 9.99 1.92 18.85; Si112 4.88 2.94 21.64; Si113 6.30 1.08 21.51; H114 7.57 1.42 20.82; H115 6.64 0.64 22.90; H116 5.66 -0.07 20.82; Si117 2.65 2.33 21.27; H118 1.72 3.48 21.44; H119 2.44 1.77 19.91; H120 2.28 1.28 22.25; H121 4.93 3.48 23.03; H122 5.30 4.04 20.73", "the saddle": "Si2 8.93 0.09 17.54; Si3 5.67 1.92 17.97; Si4 12.08 1.92 17.61; Si6 8.92 3.75 17.56; Si14 6.63 0.04 16.95; Si15 3.46 1.92 17.10; Si16 10.02 1.93 16.50; Si17 6.62 3.81 16.98; Si110 9.53 1.91 19.01; Si112 5.14 3.13 21.42; Si113 6.41 1.41 20.49; H114 7.91 1.87 19.82; H115 7.28 0.89 21.61; H116 5.58 0.18 20.27; Si117 2.89 2.49 21.32; H118 1.95 3.62 21.55; H119 2.57 1.89 20.00; H120 2.65 1.45 22.36; H121 5.48 3.39 22.85; H122 5.37 4.40 20.67", "the path's end": "Si2 9.01 0.18 17.65; Si3 5.54 1.92 17.78; Si4 11.99 1.92 17.65; Si6 9.01 3.67 17.66; Si14 6.68 0.03 17.02; Si15 3.34 1.92 17.00; Si16 9.99 1.93 16.39; Si17 6.68 3.82 17.04; Si110 9.99 1.93 19.07; Si112 3.86 2.68 21.38; Si113 5.62 1.77 20.13; H114 9.97 1.92 20.57; H115 6.88 2.43 20.58; H116 5.73 0.33 20.48; Si117 1.71 1.81 21.02; H118 0.76 2.48 21.94; H119 1.24 2.02 19.63; H120 1.71 0.35 21.31; H121 4.19 2.42 22.81; H122 3.83 4.16 21.20"}, "notes_on_the_results": {"doubts": ["Another proposed path, which might be lower, came to nothing in DFT. It reacted in another way first."]}, "run_times": ["relaxations with the learned potential PET-MAD and D3(BJ) (111 atoms): 31 s on 8 vCPUs (AMD EPYC).", "search for the step's paths with the learned potential PET-MAD and D3(BJ) (122 atoms): 2,561 s on 16 vCPUs (AMD EPYC).", "r²SCAN+rVV10 relaxation in our DFT code, with the learned potential PET-MAD choosing the steps, 4 runs (111 to 122 atoms): 78 to 308 s each on 16 vCPUs (AMD EPYC, Intel Xeon).", "r²SCAN+rVV10 single point in our DFT code, with a search for lower electronic states, 7 runs (111 to 122 atoms): 164 to 423 s each on 16 vCPUs (AMD EPYC, Intel Xeon).", "r²SCAN+rVV10 relaxation of a molecule in our DFT code, with the learned potential PET-MAD choosing the steps (11 atoms): 22 s on 8 vCPUs (AMD EPYC).", "r²SCAN+rVV10 single point of a molecule in our DFT code, with a search for lower electronic states (11 atoms): 31 s on 8 vCPUs (AMD EPYC).", "r²SCAN+rVV10 search for saddles and their ends in our DFT code, with the learned potential PET-MAD choosing the steps (122 atoms): 13,610 s on 16 vCPUs (Intel Xeon).", "rev-vdW-DF2 single point of a molecule in our DFT code, with a search for lower electronic states (11 atoms): 13 s on 8 vCPUs (AMD EPYC).", "RPBE single point of a molecule in our DFT code, with a search for lower electronic states (11 atoms): 8 s on 8 vCPUs (AMD EPYC).", "HSE06-D3(BJ) single point of a molecule in our DFT code, with a search for lower electronic states (11 atoms): 28 s on 8 vCPUs (AMD EPYC).", "rev-vdW-DF2 single point in our DFT code, with a search for lower electronic states (111 atoms): 335 s on 16 vCPUs (Intel Xeon).", "RPBE single point in our DFT code, with a search for lower electronic states (111 atoms): 130 s on 16 vCPUs (Intel Xeon).", "HSE06-D3(BJ) single point in our DFT code, with a search for lower electronic states (111 atoms): 19 s on one H100.", "rev-vdW-DF2 single points on 3 structures in our DFT code, with a search for lower electronic states (122 atoms): 1,079 s on 16 vCPUs (Intel Xeon Platinum 8259CL).", "RPBE single points on 3 structures in our DFT code, with a search for lower electronic states (122 atoms): 284 s on 16 vCPUs (AMD EPYC).", "HSE06-D3(BJ) single points on 3 structures in our DFT code, with a search for lower electronic states (122 atoms): 58 s on one H100.", "r²SCAN+rVV10 force constants by finite differences in our DFT code, 4 runs (111 to 122 atoms): 1,424 to 2,833 s each on 16 vCPUs (AMD EPYC, Intel Xeon).", "r²SCAN+rVV10 force constants by finite differences in our DFT code (11 atoms): 328 s on 8 vCPUs (AMD EPYC)."]}